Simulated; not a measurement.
{"formula": "Ni3Zn2Ge", "space_group": "Cmmm", "property": "plasma frequency and Fermi velocity", "method": {"name": "r²SCAN", "program": "The DFT code and BoltzTraP2 26.3.1", "known_error": "In our tests on 28 metals, its plasma frequencies missed the measured ones by 13% in the median and were mostly too high, most of all in the magnets Fe and FeSn, at 1.7 and 2.6 times the measured."}, "notes": ["BoltzTraP2 interpolated the bands from 1210 irreducible k-points. The sums over the Fermi surface are at 300 K, without spin–orbit coupling. The plasma frequency is Drude's, unscreened. All electrons are taken to have one mean free path λ, which isn't calculated. Correlations that make electrons heavier are left out."], "caution": "The crystal's structure or ground state is in some doubt; see the notes after the results.", "structure": {"cell": {"a": 4.031, "b": 12.146, "c": 2.891}, "sites": [["Ni", "2a", 0, 0, 0], ["Ni", "4i", 0, 0.344, 0], ["Zn", "4j", 0, 0.1749, 0.5], ["Ge", "2c", 0.5, 0, 0.5]], "relaxed_in": "r²SCAN", "starting_structure": "a calculated one from the Alexandria database"}, "values": {"plasma_frequency_eV": 6.09, "rms_fermi_velocity_1e5_m_per_s": 5.91, "resistivity_times_mean_free_path_1e-16_ohm_m2": 8.12, "lowest_plasma_frequency_eV": 5.89, "highest_plasma_frequency_eV": 6.4, "resistivity_times_mean_free_path_along_best_axis_1e-16_ohm_m2": 7.52, "resistivity_times_mean_free_path_along_worst_axis_1e-16_ohm_m2": 9.0}, "ground_state": {"method": "r²SCAN", "program": "dft", "energy_above_hull_meV_per_atom": 29, "magnetic_order": "none"}, "notes_on_the_results": {"notes": ["The plasma frequency is 6.40 eV along c, 5.98 along a and 5.89 along b, with a root mean square of 6.09. On their own k-mesh, these sums have 0.48 states per eV and atom at the Fermi level.", "The resistivity times λ is 7.52 × 10⁻¹⁶ Ω m² along c, 7.97 along a and 9.00 along b, with a harmonic mean of 8.12.", "The remaining notes are on the crystal's structure and ground state.", "Another structure of this formula, one from Alexandria in space group P-3m1, lies 13 meV per atom below the crystal."]}, "run_times": {"this_property": ["r²SCAN single point with band energies, 3 runs (6 atoms, 640 k-points): from 20 s (bands at 320 k-points) to 38 s (bands at 190 k-points) on 4 vCPUs, summing to 80 s.", "r²SCAN single point with band energies, 2 runs (6 atoms, 640 k-points): 11 s (bands at 1,210 k-points) and 13 s (bands at 456 k-points) on 16 vCPUs.", "BoltzTraP2, band interpolation and Boltzmann transport, 3 runs (6 atoms, 4 bands): from 9 s (190 irreducible k-points) to 16 s (1,210 irreducible k-points) on 4 vCPUs (AMD EPYC), summing to 36 s.", "Together these used 14 vCPU-minutes."]}}